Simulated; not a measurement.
{"formula": "La3Mg7Ir4", "space_group": "C2/m", "property": "Bader charges", "method": {"name": "r²SCAN, with Bader's analysis of the density", "program": "our DFT code", "known_error": "In our tests on over 100 crystals, our DFT code's and VASP's mean charges of an element differed by 0.01 e in the median, and by about 0.3 e at most, in perchlorates, where our DFT code's match a calculation with all the electrons."}, "notes": ["Sites are numbered by element in the order of the structure's list, and are given only where an element's atoms differ by 0.05 e or more.", "A Bader charge is not an oxidation state: in a salt it's usually smaller, and in an alloy it also counts how the atoms share the space.", "Our own script averages the atoms' charges, and gives any maximum of the density on a bond between two like atoms of a non-metal or metalloid to those atoms.", "Electrons between the atoms, as in an electride, count as an atom's unless the density has a maximum there.", "The values leave out spin–orbit coupling."], "values": {"mean_charges_e": {"La": 1.35, "Mg": 1.37, "Ir": -3.41}, "charges_of_unlike_sites_e": {"La1": 1.55, "La2": 1.25, "Mg1": 1.17, "Mg2": 1.39, "Mg3": 1.47, "Mg4": 1.35, "Ir1": -3.63, "Ir2": -3.19}, "mean_basin_volumes_Å3": {"La": 23.2, "Mg": 8.2, "Ir": 43.7}}, "structure": {"cell": {"a": 16.295, "b": 4.238, "c": 10.62, "beta": 124.62}, "sites": [["La", "2a", 0, 0, 0], ["La", "4i", 0.2991, 0, 0.2785], ["Mg", "2c", 0, 0, 0.5], ["Mg", "4i", 0.1704, 0, 0.428], ["Mg", "4i", 0.3201, 0, 0.9926], ["Mg", "4i", 0.4857, 0, 0.7131], ["Ir", "4i", 0.1059, 0, 0.8065], ["Ir", "4i", 0.333, 0, 0.7399]], "relaxed_in": "r²SCAN", "starting_structure": "a calculated one from the Alexandria database"}, "ground_state": {"method": "r²SCAN", "program": "our DFT code", "energy_above_hull_meV_per_atom": 35, "magnetic_order": "none"}, "run_times": {"this_property": ["Our DFT code, r²SCAN single point with Bader charges (14 atoms, 324 k-points): 18 s on 16 vCPUs (AMD EPYC)."]}}